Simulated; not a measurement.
{"formula": "Rb2LiCuCl4", "space_group": "Fddd", "property": "Bader charges", "method": {"name": "r²SCAN+rVV10, with Bader's analysis of the density", "program": "our DFT code", "known_error": "In our tests on over 100 crystals, our DFT code's and VASP's mean charges of an element differed by 0.01 e in the median, and by about 0.3 e at most, in perchlorates, where our DFT code's match a calculation with all the electrons."}, "notes": ["A Bader charge is not an oxidation state: in a salt it's usually smaller, and in an alloy it also counts how the atoms share the space.", "Our own script averages the atoms' charges, and gives any maximum of the density on a bond between two like atoms of a non-metal or metalloid to those atoms.", "The remaining notes are on the crystal's structure and ground state.", "r²SCAN binds monovalent Cu in halides too weakly against divalent Cu and the metal, by 0.3 to 0.5 eV for each Cu atom in our tests against measurement. So it makes the real CuCl, CuBr and CuI unstable, and halides with less Cu too stable.", "r²SCAN+rVV10 puts Cu's and Ag's filled d levels too high, so such a compound's gap is typically 1 to 2 eV too narrow, and can close."], "values": {"mean_charges_e": {"Rb": 0.87, "Li": 0.89, "Cu": 0.56, "Cl": -0.8}, "mean_basin_volumes_Å3": {"Rb": 28.3, "Li": 3.4, "Cu": 14.7, "Cl": 33.0}}, "structure": {"origin_choice": 2, "cell": {"a": 5.473, "b": 13.167, "c": 22.973}, "sites": [["Rb", "16g", 0.125, 0.125, 0.4477], ["Li", "8a", 0.125, 0.125, 0.125], ["Cu", "8b", 0.125, 0.125, 0.625], ["Cl", "32h", 0.1197, 0.2697, 0.9301]], "relaxed_in": "r²SCAN+rVV10", "starting_structure": "a calculated one from the Alexandria database"}, "ground_state": {"method": "r²SCAN+rVV10", "program": "our DFT code", "energy_above_hull_meV_per_atom": 26, "magnetic_order": "none"}, "run_times": {"this_property": ["Our DFT code, r²SCAN+rVV10 single point with Bader charges (16 atoms, 160 k-points): 15 s on 16 vCPUs (Intel Xeon)."]}}